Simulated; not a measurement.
{"formula": "AgSnGeO5", "space_group": "C2/c", "property": "magnetic ground state among collinear orders", "method": {"name": "r²SCAN", "program": "dft", "known_error": "On insulators without a U in our tests, it told rightly whether a magnet has a net moment or is an antiferromagnet in 124 of 135, missed measured ordered moments by 0.4 μB on average, and gave an order to 9 of 22 that really have none. Its competing phases and elements may have used any of our builds. Put on one zero, their energies agreed within 0.13 meV per atom in nine of ten, but about one magnetic run in fifty ended in another state."}, "notes": ["The moments are spins alone, and a site's is that within a sphere whose radius is about 0.4 of its atom's shortest bond.", "A label such as O1 counts that element's sites, in the structure's order.", "The values with spin–orbit coupling rest on a further run, with no atom moved and the spins started along c. All the others leave it out."], "caution": "Some of these results are doubtful; see the notes after them.", "structure": {"cell": {"a": 6.484, "b": 9.037, "c": 7.499, "beta": 113.47}, "sites": [["Ag", "4e", 0, 0.3231, 0.25], ["Sn", "4a", 0, 0, 0], ["Ge", "4e", 0, 0.6863, 0.25], ["O", "4e", 0, 0.0886, 0.25], ["O", "8f", 0.1372, 0.1957, 0.6425], ["O", "8f", 0.1783, 0.4298, 0.9305]], "relaxed_in": "r²SCAN", "starting_structure": "a calculated one from the Alexandria database"}, "values": {"magnetic_order": "antiferromagnetic", "kind_of_order_is_decided_in_this_method": true, "net_moment_μB_per_formula_unit": 0.0, "site_moments_μB": {"Ag": [0.45, -0.45], "O1": [0.21, -0.21], "O2": [0.08, -0.08]}, "with_spin_orbit": {"sizes_of_spin_moments_μB": {"Ag": 0.45, "O": {"from": 0.01, "to": 0.2}}}, "without_it_on_the_same_k_points": {"sizes_of_spin_moments_μB": {"Ag": 0.45, "O": {"from": 0.01, "to": 0.21}}}, "list_of_orders": [{"order": "the ground state's order (spins opposed in none of the Ag–Ag pairs at 4.08 Å, all at 4.93 Å and all at 5.56 Å)", "energy_meV_per_magnetic_atom": -7.5}, {"order": "spins opposed in all of the Ag–Ag pairs at 4.08 Å, all at 4.93 Å and none at 5.56 Å", "energy_meV_per_magnetic_atom": -5.2}, {"order": "spins opposed in half of the Ag–Ag pairs at 4.08 Å, none at 4.93 Å and half at 5.56 Å", "energy_meV_per_magnetic_atom": -5.0}, {"order": "spins opposed in half of the Ag–Ag pairs at 4.08 Å, half at 4.93 Å and all at 5.56 Å", "energy_meV_per_magnetic_atom": -4.4}, {"order": "parallel spins", "energy_meV_per_magnetic_atom": 0}]}, "ground_state": {"method": "r²SCAN", "program": "dft", "energy_above_hull_meV_per_atom": 62}, "notes_on_the_results": {"notes": ["By their coarse meshes of k-points, the list's energies can be several meV off.", "Spins are parallel out to 4.08 Å, and opposed in all of the Ag–Ag pairs at 4.93 Å and in all at 5.56 Å. The spins form alternating (1 0 −1) layers, 2.9 Å apart.", "This is the lowest state found from 11 collinear starts. The list's distances and energies, per Ag, are from rougher runs with fewer k-points, on the structure relaxed from parallel spins. With the full k-points, and relaxed only where that promised a gain, this state lies 7.5 meV per Ag below parallel spins. Relaxing this order promised next to no gain, so its structure is the one to which the parallel start relaxed. The list leaves out further states, from −3.1 up.", "Without a U, the gap in r²SCAN of a compound with moments on an open d shell can be several times too narrow."]}}